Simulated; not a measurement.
{"formula": "MgSiAs2", "space_group": "I-42d", "property": "point defect", "of": {"defect": "As vacancy"}, "method": {"name": "r²SCAN supercell at one k-point, searched from several starting structures in PBEsol, corrected for its size, and set against HSE06's band edges", "program": "VASP 6.6.1, with our DFT code for the band edges and the permittivity, and pydefect 0.10.1 for the correction", "known_error": "Seven anion vacancies' levels were 0.6 eV from measured ones on average; formation energies were 0.5 eV off for Schottky and Frenkel pairs, nearly all in halides, and a like calculation of neutral oxygen vacancies was 0.8 eV off."}, "notes": ["Charges from +3 to −3 were calculated, in a supercell of 48 atoms whose images lie 10.8 Å apart. There, at one k-point, VASP relaxed 19 defect structures with PBEsol, and then, with r²SCAN, the best at each charge that the defect held. A relaxation stops, often at its first step in the second functional, once it is predicted to gain under 4 meV more in the first or 8 meV in the second, and that gain is counted. One that runs out of steps may have up to 50 meV left. The size correction (after Kumagai and Oba) uses a static permittivity of 10.7 to 11.0 by axis.", "The remaining notes are on the crystal's structure and ground state.", "The gap in r²SCAN is typically 20 to 30% too narrow, by our tests."], "values": {"host_band_gap_eV": 1.81, "stable_charges": [3, 2, 1, 0, -1], "transition_levels": [{"charges": "+3/+2", "above_valence_band_eV": 0.04, "below_conduction_band_eV": 1.77}, {"charges": "+2/+1", "above_valence_band_eV": 0.08, "below_conduction_band_eV": 1.73}, {"charges": "+1/0", "above_valence_band_eV": 0.68, "below_conduction_band_eV": 1.12}, {"charges": "0/-1", "above_valence_band_eV": 1.01, "below_conduction_band_eV": 0.8}], "formation_energy_with_fermi_level_at_valence_band_top_eV": {"+3": 2.05, "+2": 2.09, "+1": 2.17, "0": 2.85, "-1": 3.86, "-2": 5.99, "-3": 8.41}, "formation_energy_with_fermi_level_in_mid_gap_eV": 2.85, "growth_for_these_energies": {"favours_the_defect": "most", "chemical_potentials_from_elements_at_0_K_eV": {"As": -0.27}, "in_equilibrium_with": ["elemental Si", "solid Mg₃As₂ from the Materials Project"]}, "opposite_growth": {"chemical_potentials_from_elements_at_0_K_eV": {"As": -0.04}, "in_equilibrium_with": ["solid SiAs₂ from the Materials Project", "solid MgAs₄ from the Materials Project"], "adds_to_formation_energy_eV": 0.23}, "unpaired_electrons": {"+3": 0, "+2": 1, "+1": 0, "0": 1, "-1": 0}, "capture_of_a_carrier": {"charge_before": -1, "captures": "hole", "zero_phonon_line_eV": 1.01, "relaxation_energy_eV": 0.27, "mean_phonon_energy_meV": 25, "huang_rhys_factor": 11.1, "classical_barrier_to_nonradiative_capture_eV": 0.5, "emission_peak_if_radiative_eV": 0.74, "emission_width_at_300_K_eV": 0.29}}, "structure": {"cell": {"a": 5.917, "c": 10.686}, "sites": [["Mg", "4a", 0, 0, 0], ["Si", "4b", 0, 0, 0.5], ["As", "8d", 0.2865, 0.25, 0.125]], "relaxed_in": "r²SCAN", "starting_structure": "a calculated one from the Materials Project"}, "ground_state": {"method": "r²SCAN", "program": "our DFT code", "energy_above_hull_meV_per_atom": 0, "magnetic_order": "none"}, "notes_on_the_results": {"notes": ["Aligned by the mean electrostatic potential, HSE06's valence-band top lies 0.22 eV below r²SCAN's, and its conduction-band bottom 0.07 eV above r²SCAN's, whose gap is 1.52 eV with the supercell's settings. Unless it is said below, a deep level stays put while those edges move, so its depth changes by that edge's shift.", "At a charge of +3, its 2 nearest Si (at first 2.36 Å away) move about 0.6 Å outwards, and its 2 nearest Mg (at first 2.62 Å away) move about 0.35 Å outwards. At a charge of +2, with one unpaired electron and 43% of the atoms' spin on one Si, its 2 nearest Si (at first 2.36 Å away) move by 0.1 to 0.6 Å outwards, and its 2 nearest Mg (at first 2.62 Å away) move about 0.2 Å outwards. At a charge of +1, its 2 nearest Si (at first 2.36 Å away) move about 0.05 Å inwards, and its 2 nearest Mg (at first 2.62 Å away) move about 0.05 Å inwards. At a charge of 0, with one unpaired electron and 65% of the atoms' spin on two Si and two As, its 2 nearest Si (at first 2.36 Å away) move about 0.1 Å inwards, and its 2 nearest Mg (at first 2.62 Å away) move about 0.35 Å inwards. At a charge of −1, its 2 nearest Si (at first 2.36 Å away) move about 0.15 Å inwards, and its 2 nearest Mg (at first 2.62 Å away) move by 0.3 to 0.8 Å inwards.", "At a charge of −1 the defect can capture a hole from the valence-band top, which frees 1.01 eV. The atoms then move, by 3.3 amu^½ Å in mass-weighted distance, and give 0.27 eV to phonons, so the emission peaks at 0.74 eV. Of that relaxation, 0.04 eV is the correction for the cell's size, mostly for the ions' polarisation beyond it. The motion and its forces are only those within the cell. By the forces that set off that motion, the phonons' mean energy is 25 meV, and so the Huang–Rhys factor is 11. That makes the band 0.19 eV wide at half its height in the cold, and 0.29 eV at 300 K. The two states' parabolas cross 0.50 eV up, which is the classical barrier to capture without light. Any error in HSE06's gap passes into these energies. Stiff modes rule the phonons' mean energy, so the Huang–Rhys factor is a lower bound. In our tests in GaN, this method's emission peaks were 0.15 to 0.9 eV too low.", "So near the valence-band top, and at so high a charge, (+3/+2) and (+2/+1) may not lie in the gap at all, given the error of the correction for the cell's size.", "The size correction reaches 1.9 eV, so the energy at a charge of −3 is less sure. The level (+3/+2) lies inside r²SCAN's own valence band, and would leave the gap if it moved with that edge to HSE06's. The level (+2/+1) lies inside r²SCAN's own valence band, and would leave the gap if it moved with that edge to HSE06's. The level (+3/+2) lies so near the valence-band top that the charge +3 may not be stable. The level (+2/+1) lies so near the valence-band top that the charge +2 may not be stable. The charge +2 is stable by only 0.02 eV, which is within this method's error, so it may not be stable at all."]}, "run_times": {"this_property": ["Our DFT code, r²SCAN single point (8 atoms, 75 k-points): 7 s on 4 vCPUs (Intel Xeon).", "Our DFT code, HSE06 single point with band energies (8 atoms, 75 k-points, bands at 3 k-points): 53 s on 16 vCPUs (Intel Xeon).", "Our DFT code, r²SCAN single point with band energies (8 atoms, 5×5×5 k-mesh, bands at 4 k-points): 11 s on 4 vCPUs (Intel Xeon).", "Our DFT code, r²SCAN DFPT Γ-point phonons, permittivity and Born charges with their ground state (8 atoms, 75 k-points, 144-point k-mesh for the field's response in a reduced basis): 3.8 min on 16 vCPUs (Intel Xeon).", "pydefect, finite-size charge corrections, 23 runs: 2 to 4 s each on 4 vCPUs, summing to 57 s.", "Its runs, timed or not, include those on the perfect crystal, and any on an element, but not those behind its hull of competing phases."]}}